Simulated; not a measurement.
{"formula": "Ba2Ag5Sn3", "space_group": "Ibam", "property": "Mössbauer parameters", "of": {"nucleus": "119Sn"}, "method": {"name": "r²SCAN", "program": "dft", "known_error": "In our tests its isomer shifts missed 27 measured ones by 0.12 mm/s on average, and its splittings were typically a quarter off, and too large for tin(II)."}, "notes": ["The parameters are for atoms at rest. Velocities are for the γ ray of 23.87 keV. The splitting has the sign of eQVzz, for the excited level's tabulated quadrupole moment Q of −132 mb (Stone, IAEA, INDC(NDS)-0833, 2021). A site's number counts its element's sites in the structure's order.", "The isomer shift is against CaSnO₃ or SnO₂, from the density at the nucleus by a straight line that is fitted to the measured shifts of 27 sites. How well it ranks similar crystals hasn't been tested.", "Spin–orbit coupling is left out, which can move the gradients at and beside Sn. In our tests it moved some heavy elements' by next to nothing, and Bi's in Bi₂Se₃ by over half.", "Where the asymmetry is near 1, the signs and Vzz's axis say little."], "structure": {"cell": {"a": 11.458, "b": 13.382, "c": 6.871}, "sites": [["Ba", "8j", 0.2353, 0.1241, 0], ["Ag", "4a", 0, 0, 0.25], ["Ag", "8g", 0, 0.2683, 0.25], ["Ag", "8j", 0.1428, 0.3851, 0], ["Sn", "4b", 0.5, 0, 0.25], ["Sn", "8j", 0.1178, 0.8653, 0]], "relaxed_in": "r²SCAN", "starting_structure": "a calculated one from the Alexandria database"}, "values": {"sites": {"Sn1": {"isomer_shift_mm_per_s": 2.06, "quadrupole_splitting_mm_per_s": -1.3, "Vzz_1e21_V_per_m2": 14.1, "asymmetry": 0.86, "Vzz_axis": "along c"}, "Sn2": {"isomer_shift_mm_per_s": 1.96, "quadrupole_splitting_mm_per_s": 0.43, "Vzz_1e21_V_per_m2": -5.07, "asymmetry": 0.42, "Vzz_axis": "at 89° to its shortest bond (to Ag)"}}, "mean_isomer_shift_mm_per_s": 1.99}, "ground_state": {"method": "r²SCAN", "program": "dft", "energy_above_hull_meV_per_atom": 47, "magnetic_order": "none"}, "notes_on_the_results": {"notes": ["By Löwdin's projections, Sn1's valence shell holds 1.56 s and 3.09 p electrons, of which the p orbital along the axis of Vzz holds 0.84 electrons, and the two across it 1.12 each on average; Sn2's valence shell holds 1.50 s and 3.22 p electrons, of which the p orbital along the axis of Vzz holds 1.12 electrons, and the two across it 1.05 each on average. These counts move charge from anions to cations, so they compare only between sites with like neighbours, and to about 0.03 electron. In our tests such counts followed large changes of a gradient, but not always those of about 10%. In a few test crystals an s electron was worth about +3.6 mm/s of shift, and a p electron −0.4."]}, "run_times": {"this_property": ["r²SCAN single point with electric field gradients, 2 runs (20 atoms): 29 s (192 k-points) and 38 s (360 k-points) on 16 vCPUs (Intel Xeon).", "r²SCAN single point (20 atoms, 192 k-points): 30 s on 16 vCPUs (AMD EPYC).", "Together these used 26 vCPU-minutes."]}}